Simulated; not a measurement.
{"formula": "Y6SnP2S3", "space_group": "C2/m", "property": "electric field gradients and quadrupole couplings", "method": {"name": "r²SCAN", "program": "dft", "known_error": "In our tests on 74 crystals, 83 quadrupole couplings of various elements lay typically 10% from the measured ones, and within 25% four times in five, though small ones can be far off."}, "notes": ["The gradients are for atoms at rest. Vzz is the tensor's principal value of largest size. A coupling is the size of eQVzz/h, for the isotope's tabulated quadrupole moment Q (Stone, IAEA, INDC(NDS)-0833, 2021). A site's number counts its element's sites in the structure's order.", "Spin–orbit coupling is left out, which can move the gradients at and beside Sn. In our tests it moved some heavy elements' by next to nothing, and Bi's in Bi₂Se₃ by over half."], "caution": "Some of these results are doubtful; see the notes after them.", "values": {"sites": {"Y1": {"Vzz_1e21_V_per_m2": 0.7, "asymmetry": 0.42}, "Y2": {"Vzz_1e21_V_per_m2": -3.66, "asymmetry": 0.08}, "Y3": {"Vzz_1e21_V_per_m2": 3.51, "asymmetry": 0.2}, "Sn": {"Vzz_1e21_V_per_m2": 6.85, "asymmetry": 0.25}, "P": {"Vzz_1e21_V_per_m2": 0.83, "asymmetry": 0.24}, "S1": {"Vzz_1e21_V_per_m2": -2.24, "asymmetry": 0.33, "Vzz_axis": "at 47° to its shortest bond (to Y)", "isotope": "33S", "quadrupole_coupling_size_MHz": 3.76, "highest_NQR_line_MHz": 1.91}, "S2": {"Vzz_1e21_V_per_m2": -1.51, "asymmetry": 0.31, "Vzz_axis": "at 35° to its shortest bond (to Y)", "isotope": "33S", "quadrupole_coupling_size_MHz": 2.54, "highest_NQR_line_MHz": 1.29}}}, "structure": {"cell": {"a": 17.607, "b": 4.017, "c": 8.116, "beta": 102.94}, "sites": [["Y", "4i", 0.1704, 0, 0.5785], ["Y", "4i", 0.1718, 0, 0.095], ["Y", "4i", 0.4974, 0, 0.7342], ["Sn", "2a", 0, 0, 0], ["P", "4i", 0.3321, 0, 0.6636], ["S", "2c", 0, 0, 0.5], ["S", "4i", 0.3333, 0, 0.1683]], "relaxed_in": "r²SCAN", "starting_structure": "a calculated one from the Alexandria database"}, "ground_state": {"method": "r²SCAN", "program": "dft", "energy_above_hull_meV_per_atom": 51, "magnetic_order": "none"}, "notes_on_the_results": {"notes": ["By Löwdin's projections, S1's p orbital along the axis of Vzz holds 1.60 electrons, and the two across it 1.58 each on average; S2's p orbital along the axis of Vzz holds 1.60 electrons, and the two across it 1.60 each on average. These counts move charge from anions to cations, so they compare only between sites with like neighbours, and to about 0.03 electron. In our tests an imbalance of under 0.2 electron followed the gradient poorly.", "At Y1, Y2, Y3, Sn and P, a coarser mesh of k-points may change the gradient by up to a quarter, or by 0.04 × 10²¹ V/m² where it is small."]}, "run_times": {"this_property": ["r²SCAN single point with electric field gradients, 2 runs (12 atoms): 13 s (288 k-points) and 16 s (756 k-points) on 16 vCPUs (AMD EPYC).", "r²SCAN single point (12 atoms, 288 k-points): 16 s on 16 vCPUs (AMD EPYC).", "Together these used 12 vCPU-minutes."]}}